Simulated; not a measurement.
{"formula": "Ba3Ga2NbO9", "space_group": "P-3m1", "property": "band gap", "method": {"name": "HSE06, without phonons or spin–orbit coupling", "program": "dft", "known_error": "In our tests HSE06 and r²SCAN disagreed on which magnets are half-metals, as on Co₂MnSi and Co₂FeSi, and we have no test of one spin's gap against measurement."}, "notes": ["HSE06 exaggerates a metal's splitting of the spins, and can make a half-metal of one that really has no such gap, or no moments.", "The calculation keeps the crystal's symmetry, so it could miss a gap that needs orbitals or charges to order, or atoms to pair.", "The remaining notes are on the crystal's structure and ground state.", "r²SCAN can give a metal moments that are too large, or that the real one lacks, and can choose the wrong order."], "caution": "The crystal's structure or ground state is in some doubt; see the notes after the results.", "values": {"band_gap_eV": 0.0, "gap_of_one_spin_eV": 5.01, "sizes_of_the_largest_moments_within_atomic_spheres_μB": {"O": 0.33}}, "structure": {"cell": {"a": 5.671, "c": 7.026}, "sites": [["Ba", "1a", 0, 0, 0], ["Ba", "2d", "1/3", "2/3", 0.3268], ["Ga", "2d", "1/3", "2/3", 0.8298], ["Nb", "1b", 0, 0, 0.5], ["O", "3e", 0.5, 0, 0], ["O", "6i", 0.1658, 0.8342, 0.6645]], "relaxed_in": "r²SCAN", "starting_structure": "a calculated one from the Alexandria database"}, "ground_state": {"method": "r²SCAN", "program": "dft", "energy_above_hull_meV_per_atom": 68, "band_gap_eV": 0.0, "magnetic_order": "ferromagnetic", "kind_of_order_is_decided_in_this_method": false}, "notes_on_the_results": {"notes": ["It is a half-metal in HSE06: the majority spin has a gap of 5.01 eV, with the Fermi level about 0.6 eV above the gap's lower edge.", "In r²SCAN it is a half-metal too.", "The remaining notes are on the crystal's structure and ground state.", "The magnetic order is undecided, since the lowest states are too close to rank with confidence.", "The ground state's Fermi level lies about 0.3 eV below a gap of about 3.5 eV, with 1 hole between them for every 15 atoms. The crystal's carriers and moments are those of holes in its anions' p bands. A functional without exact exchange spreads such holes too far, and so can a hybrid on the same symmetric structure. A real crystal would probably trap them, on single anions or in bonds between two, and not be a magnetic metal."]}, "run_times": {"this_property": ["HSE06 single point with band energies (15 atoms, 100 k-points, bands at 3 k-points, spin-polarised): 82 s on 16 vCPUs (AMD EPYC).", "PBEsol+U single point (15 atoms, 18 k-points, spin-polarised): 8 s on 4 vCPUs (AMD EPYC).", "HSE06 single point (15 atoms, 100 k-points, spin-polarised): 50 s on 16 vCPUs (AMD EPYC).", "Together these used 36 vCPU-minutes."]}}